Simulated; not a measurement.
{"formula": "Ti4Mo2C3Sb3", "space_group": "C2/c", "property": "electric field gradients and quadrupole couplings", "method": {"name": "r²SCAN", "program": "dft", "known_error": "In our tests on 74 crystals, 83 quadrupole couplings of various elements lay typically 10% from the measured ones, and within 25% four times in five, though small ones can be far off."}, "notes": ["The gradients are for atoms at rest. Vzz is the tensor's principal value of largest size. A coupling is the size of eQVzz/h, for the isotope's tabulated quadrupole moment Q (Stone, IAEA, INDC(NDS)-0833, 2021). A site's number counts its element's sites in the structure's order.", "Spin–orbit coupling is left out, which can move the gradients at and beside Sb. In our tests it moved some heavy elements' by next to nothing, and Bi's in Bi₂Se₃ by over half."], "caution": "Some of these results are doubtful; see the notes after them.", "structure": {"cell": {"a": 9.842, "b": 5.696, "c": 13.133, "beta": 104.37}, "sites": [["Ti", "8f", 0.1112, 0.0832, 0.0845], ["Ti", "8f", 0.2218, 0.0836, 0.4155], ["Mo", "8f", 0.0599, 0.4147, 0.9237], ["C", "4c", 0.25, 0.25, 0], ["C", "8f", 0.0853, 0.2436, 0.4998], ["Sb", "4e", 0, 0.909, 0.25], ["Sb", "8f", 0.1642, 0.4193, 0.2514]], "relaxed_in": "r²SCAN", "starting_structure": "a calculated one from the Open Quantum Materials Database"}, "values": {"sites": {"Ti1": {"Vzz_1e21_V_per_m2": 1.11, "asymmetry": 0.74, "isotope": "49Ti", "quadrupole_coupling_size_MHz": 6.65, "highest_NQR_line_MHz": 1.34}, "Ti2": {"Vzz_1e21_V_per_m2": 0.95, "asymmetry": 0.67, "isotope": "49Ti", "quadrupole_coupling_size_MHz": 5.66, "highest_NQR_line_MHz": 1.16}, "Mo": {"Vzz_1e21_V_per_m2": -1.45, "asymmetry": 0.65, "isotope": "95Mo", "quadrupole_coupling_size_MHz": 0.771, "highest_NQR_line_MHz": 0.216}, "C1": {"Vzz_1e21_V_per_m2": -0.44, "asymmetry": 0.08}, "C2": {"Vzz_1e21_V_per_m2": 0.32, "asymmetry": 0.25}, "Sb1": {"Vzz_1e21_V_per_m2": -19.8, "asymmetry": 0.47, "Vzz_axis": "at 42° to its shortest bond (to Ti)", "isotope": "121Sb", "quadrupole_coupling_size_MHz": 259, "highest_NQR_line_MHz": 74.8}, "Sb2": {"Vzz_1e21_V_per_m2": -20.5, "asymmetry": 0.55, "Vzz_axis": "at 42° to its shortest bond (to Ti)", "isotope": "121Sb", "quadrupole_coupling_size_MHz": 269, "highest_NQR_line_MHz": 76.6}}}, "ground_state": {"method": "r²SCAN", "program": "dft", "energy_above_hull_meV_per_atom": 57, "magnetic_order": "none"}, "notes_on_the_results": {"notes": ["By Löwdin's projections, Sb1's p orbital along the axis of Vzz holds 1.33 electrons, and the two across it 1.12 each on average; Sb2's p orbital along the axis of Vzz holds 1.34 electrons, and the two across it 1.12 each on average. These counts move charge from anions to cations, so they compare only between sites with like neighbours, and to about 0.03 electron. In our tests such counts followed large changes of a gradient, but not always those of about 10%.", "At Ti1, Ti2, Mo, C1 and C2, a coarser mesh of k-points may change the gradient by up to a quarter, or by 0.04 × 10²¹ V/m² where it is small."]}, "run_times": {"this_property": ["r²SCAN single point with electric field gradients, 2 runs (24 atoms): 34 s (300 k-points) and 35 s (576 k-points) on 16 vCPUs.", "r²SCAN single point (24 atoms, 240 k-points): 90 s on 16 vCPUs (Intel Xeon).", "Together these used 42 vCPU-minutes."]}}